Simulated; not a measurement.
{"formula": "MgH2P2O6·4H2O", "space_group": "P-1", "property": "effective masses", "method": {"name": "r²SCAN+rVV10 without spin–orbit coupling or phonons, as the bare bands' conductivity masses, averaged over each edge's carriers at 300 K", "program": "The DFT code and BoltzTraP2 26.3.1", "known_error": "We have no test on bands as narrow as its holes', whose masses depend strongly on the functional, and whose real carriers often hop as small polarons, while in our tests the electrons' masses of 12 semiconductors were 8% off HSE06's."}, "notes": ["A carrier's mass is the harmonic mean over directions.", "The distance to the next band is the least at one k-point, among the states within 0.1 eV of the edge.", "Values are capped at 50 mₑ. A heavier mass is only rough, and the interpolation's noise can make it far too light.", "Coordinates of k are in the reciprocal axes of the conventional cell.", "The remaining notes are on the crystal's structure and ground state.", "The gap in r²SCAN+rVV10 is typically 20 to 30% too narrow, by our tests."], "structure": {"cell": {"a": 5.077, "b": 6.478, "c": 7.066, "alpha": 112.04, "beta": 98.59, "gamma": 98.15}, "sites": [["Mg", "1a", 0, 0, 0], ["H", "2i", 0.2303, 0.3314, 0.8964], ["H", "2i", 0.2431, 0.4455, 0.1408], ["H", "2i", 0.3136, 0.8692, 0.261], ["H", "2i", 0.372, 0.2892, 0.5696], ["H", "2i", 0.5178, 0.0316, 0.2027], ["P", "2i", 0.0612, 0.6728, 0.5095], ["O", "2i", 0.1381, 0.8358, 0.7358], ["O", "2i", 0.1983, 0.2881, 0.6182], ["O", "2i", 0.2272, 0.3018, 0.021], ["O", "2i", 0.2799, 0.6751, 0.3857], ["O", "2i", 0.3249, 0.9709, 0.1886]], "relaxed_in": "r²SCAN+rVV10", "starting_structure": "a measured one from the Crystallography Open Database"}, "values": {"electron_mass_mₑ": 0.96, "electron_masses_by_direction_mₑ": {"at 12° from the normal to the ab plane": 0.7, "at 24° from a": 0.91, "at 13° from [110]": 1.7}, "electron_density_of_states_mass_mₑ": 1.0, "effective_density_of_conduction_states_at_300_K_per_cm3": 2.6e+19, "conduction_bottom_at": "Γ", "distance_to_the_next_conduction_band_eV": 0.88, "hole_mass_mₑ": 3.5, "hole_masses_by_direction_mₑ": {"at 8° from b": 1.6, "at 16° from the normal to the bc plane": 4.5, "at 2° from the normal to the ab plane": "over 50"}, "hole_density_of_states_mass_mₑ": 5.3, "effective_density_of_valence_states_at_300_K_per_cm3": 3.1e+20, "valence_top_at": "zone-boundary point k = (0.5, −0.5, 0)", "distance_to_the_next_valence_band_eV": 0.59}, "ground_state": {"method": "r²SCAN+rVV10", "program": "dft", "energy_above_hull_meV_per_atom": 37, "magnetic_order": "none"}, "notes_on_the_results": {"notes": ["Holes, whose edge lies at the zone-boundary point k = (0.5, −0.5, 0): 1.60 mₑ at 8° from b, 4.45 at 16° from the normal to the bc plane and 83 at 2° from the normal to the ab plane, with a harmonic mean of 3.49. Their density-of-states mass, with all bands and valleys, is 5.35 mₑ. At the edge's own wavevector, the next band lies 0.70 eV lower. Among the states within 0.1 eV of the edge, that vertical distance falls to about 0.59 eV."]}, "run_times": {"this_property": ["r²SCAN+rVV10 single point with band energies, 5 runs (23 atoms, 45 k-points): from 9 s (bands at 122 k-points) to 17 s (bands at 320 k-points) on 16 vCPUs, summing to 63 s.", "BoltzTraP2, band interpolation and Boltzmann transport (23 atoms, 2 bands, 643 irreducible k-points): 7 s on 4 vCPUs (Intel Xeon).", "Together these used 17 vCPU-minutes."]}}